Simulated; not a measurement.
{"formula": "RbLaNb2O7", "space_group": "P4/mmm", "property": "effective masses", "method": {"name": "r²SCAN without spin–orbit coupling or phonons, as the bare bands' conductivity masses, averaged over each edge's carriers at 300 K", "program": "The DFT code and BoltzTraP2 26.3.1", "known_error": "We have no test on bands as narrow as its holes', whose masses depend strongly on the functional, and whose real carriers often hop as small polarons, while in our tests the electrons' masses of 12 semiconductors were 8% off HSE06's."}, "notes": ["A carrier's mass is the harmonic mean over directions.", "The distance to the next band is the least at one k-point, among the states within 0.1 eV of the edge.", "Values are capped at 50 mₑ. A heavier mass is only rough, and the interpolation's noise can make it far too light.", "The remaining notes are on the crystal's structure and ground state.", "The gap in r²SCAN is typically 20 to 30% too narrow, by our tests."], "caution": "The crystal's structure or ground state is in some doubt; see the notes after the results.", "values": {"electron_mass_mₑ": 0.58, "electron_masses_by_direction_mₑ": {"in the ab plane": 0.38, "along c": "over 50"}, "electron_density_of_states_mass_mₑ": 1.4, "effective_density_of_conduction_states_at_300_K_per_cm3": 4.4e+19, "conduction_bottom_at": "Γ", "distance_to_the_next_conduction_band_eV": 0.03, "hole_mass_mₑ": 3.0, "hole_masses_by_direction_mₑ": {"in the ab plane": 2.0, "along c": "over 50"}, "hole_density_of_states_mass_mₑ": 6.2, "effective_density_of_valence_states_at_300_K_per_cm3": 3.8e+20, "valence_top_at": "M", "distance_to_the_next_valence_band_eV": 0.0}, "structure": {"cell": {"a": 3.881, "c": 11.188}, "sites": [["Rb", "1a", 0, 0, 0], ["La", "1b", 0, 0, 0.5], ["Nb", "2h", 0.5, 0.5, 0.2949], ["O", "1d", 0.5, 0.5, 0.5], ["O", "2h", 0.5, 0.5, 0.1364], ["O", "4i", 0, 0.5, 0.3336]], "relaxed_in": "r²SCAN", "starting_structure": "a calculated one from the Alexandria database"}, "ground_state": {"method": "r²SCAN", "program": "dft", "energy_above_hull_meV_per_atom": 20, "magnetic_order": "none"}, "notes_on_the_results": {"notes": ["Electrons, whose edge lies at Γ: 0.38 mₑ in the ab plane and over 34000 along c, with a harmonic mean of 0.58. Their density-of-states mass, with all bands and valleys, is 1.45 mₑ. At the edge's own wavevector, the next band lies 0.04 eV higher. Among the states within 0.1 eV of the edge, that vertical distance falls to about 0.03 eV.", "Holes, whose edge lies at M: 2.02 mₑ in the ab plane and over 430 along c, with a harmonic mean of 3.03. Their density-of-states mass, with all bands and valleys, is 6.17 mₑ. Two bands meet at the edge, to within 5 meV.", "The remaining notes are on the crystal's structure and ground state.", "Another structure of this formula, one from the Materials Project in space group Imma, lies 9 meV per atom below the crystal."]}, "run_times": {"this_property": ["r²SCAN single point with band energies, 3 runs (11 atoms, 50 k-points): from 4 s (bands at 2 k-points) to 10 s (bands at 103 k-points) on 4 vCPUs (AMD EPYC), summing to 22 s.", "r²SCAN single point with band energies, 4 runs (11 atoms, 50 k-points): from 9 s (bands at 242 k-points) to 20 s (bands at 320 k-points) on 16 vCPUs, summing to 49 s.", "BoltzTraP2, band interpolation and Boltzmann transport (11 atoms, 5 bands, 560 irreducible k-points): 15 s on 4 vCPUs (Intel Xeon).", "Together these used 16 vCPU-minutes."]}}